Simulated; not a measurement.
{"material": "NiAl(110) on NbSi₂(11−21) (C40 structure)", "family": "metal films on silicides and a germanide", "design": {"metal": "NiAl(110)", "substrate": "NbSi2(11-21)"}, "interface": "NiAl(110) on NbSi₂(11−21) (C40 structure)", "metal_structure": "caesium chloride", "model": "A clean film on a clean face, at 0 K. It is strained to a common cell with at least six of its atoms to a layer, and never to a smaller one or a multiple of that, even where the two lattices match, so it usually meets the face at many different sites. The work of adhesion is the work to part them, or twice the metal's surface energy if that is less. The contact angle follows from it by the Young–Dupré equation.", "method": "r²SCAN+rVV10 with PAW at 450 eV, in the DFT code. The learned potential PET-MAD searched for the face's reconstruction and the film's placing, and DFT relaxed the lowest that it found, with the ceramic's lower half held and the film's outer layers rigid. There is no dipole correction. Each material's crystal and surface energy, and an insulator's band edges, were calculated once beforehand, and aren't among this design's timed runs.", "check_against_measurements": {"summary": "No measurement of wetting was found for these crystals, so the values are unchecked. On insulating oxides and halides, the same method's changes were 0.73 J/m² off, against 0.84 for predicting none.", "properties": {}}, "warnings": ["The film is perfectly ordered, and none of its elements is let gather at a face. Its contact angle is only formal."], "work_of_adhesion_J_per_m2": 3.06, "work_to_part_J_per_m2": 3.06, "work_to_part_before_sides_relax_J_per_m2": 4.03, "work_to_part_by_PET_MAD_J_per_m2": 2.67, "given_back_as_sides_relax_J_per_m2": {"film": 0.85, "ceramic": 0.12}, "contact_angle_degrees": 58, "metal_surface_energy_J_per_m2": 2.0, "ceramic_surface_energy_mean_of_both_faces_J_per_m2": 2.28, "first_layer_above_highest_ceramic_atom_angstrom": 1.81, "first_layer_to_nearest_ceramic_atom": {"Al–Si": {"least_angstrom": 2.43, "mean_angstrom": 2.73, "film_atoms": 10, "film_atoms_near_the_least": 7, "near_means_within_angstrom": 0.35}, "Al–Nb": {"least_angstrom": 2.56, "mean_angstrom": 3.03, "film_atoms": 10, "film_atoms_near_the_least": 4, "near_means_within_angstrom": 0.35}, "Ni–Si": {"least_angstrom": 2.23, "mean_angstrom": 2.45, "film_atoms": 10, "film_atoms_near_the_least": 9, "near_means_within_angstrom": 0.35}, "Ni–Nb": {"least_angstrom": 2.62, "mean_angstrom": 2.94, "film_atoms": 10, "film_atoms_near_the_least": 5, "near_means_within_angstrom": 0.35}}, "in_the_top_angstrom_of_a_cell_of_the_bare_face": "6 Si and 3 Nb", "area_angstrom2": 116.0, "film_principal_strains": [0.0139, -0.009], "angle_as_laid_between_film_shortest_in_plane_bond_and_face_shortest_repeat_degrees": 25.8, "k_mesh": [3, 2, 1], "crystals": ["NbSi₂ is indexed in P6222, with a = 4.783 Å, c = 6.579 Å, as DFT relaxed it. It started from the Crystallography Open Database's entry 1532204, which PET-MAD relaxed first.", "NiAl is indexed in Pm-3m, with a = 2.857 Å, as DFT relaxed it. It started from the Crystallography Open Database's entry 9008802, which PET-MAD relaxed first."], "structure_relaxed_by_PET_MAD": {"cell_angstrom": [[8.134, 0.0, 0.0], [-0.305, 14.26, 0.0], [0.0, 0.0, 26.561]], "elements": ["Si", "Si", "Nb", "Nb", "Si", "Si", "Si", "Si", "Si", "Si", "Nb", "Nb", "Si", "Si", "Nb", "Nb", "Si", "Si", "Si", "Si", "Nb", "Nb", "Si", "Si", "Si", "Si", "Si", "Si", "Nb", "Nb", "Si", "Si", "Nb", "Nb", "Si", "Si", "Si", "Si", "Nb", "Nb", "Si", "Si", "Si", "Si", "Si", "Si", "Nb", "Nb", "Si", "Si", "Nb", "Nb", "Si", "Si", "Si", "Si", "Nb", "Nb", "Si", "Si", "Nb", "Nb", "Si", "Si", "Si", "Si", "Si", "Si", "Nb", "Nb", "Si", "Si", "Al", "Al", "Al", "Al", "Al", "Al", "Al", "Al", "Al", "Al", "Ni", "Ni", "Ni", "Ni", "Ni", "Ni", "Ni", "Ni", "Ni", "Ni", "Al", "Al", "Al", "Al", "Al", "Al", "Al", "Al", "Al", "Al", "Ni", "Ni", "Ni", "Ni", "Ni", "Ni", "Ni", "Ni", "Ni", "Ni", "Al", "Al", "Al", "Al", "Al", "Al", "Al", "Al", "Al", "Al", "Ni", "Ni", "Ni", "Ni", "Ni", "Ni", "Ni", "Ni", "Ni", "Ni", "Al", "Al", "Al", "Al", "Al", "Al", "Al", "Al", "Al", "Al", "Ni", "Ni", "Ni", "Ni", "Ni", "Ni", "Ni", "Ni", "Ni", "Ni"], "positions_angstrom": [[1.046, 4.636, 5.5], [4.961, 11.766, 5.5], [7.816, 7.033, 5.618], [3.596, 14.163, 5.618], [2.636, 2.264, 5.646], [6.551, 9.394, 5.646], [4.183, 4.312, 5.845], [-0.036, 11.442, 5.845], [5.725, 1.698, 5.892], [1.506, 8.829, 5.892], [2.772, 6.521, 5.936], [6.687, 13.651, 5.936], [6.77, 4.823, 6.196], [2.55, 11.953, 6.196], [0.046, 2.428, 6.349], [3.961, 9.558, 6.349], [1.386, 0.116, 6.238], [5.301, 7.246, 6.238], [3.864, 1.526, 7.702], [7.779, 8.656, 7.702], [2.472, 3.879, 7.78], [6.386, 11.01, 7.78], [1.094, 6.215, 7.817], [5.008, 13.345, 7.817], [7.091, 0.904, 8.132], [2.872, 8.034, 8.132], [4.212, 5.809, 8.062], [-0.007, 12.939, 8.062], [5.675, 3.388, 8.029], [1.456, 10.518, 8.029], [1.406, 1.596, 8.445], [5.321, 8.727, 8.445], [6.728, 6.388, 8.499], [2.508, 13.518, 8.499], [-0.0, 4.05, 8.552], [3.915, 11.18, 8.552], [2.45, 5.498, 9.943], [6.37, 12.627, 9.943], [5.278, 0.743, 9.989], [1.067, 7.861, 10.006], [3.928, 3.101, 10.03], [7.859, 10.238, 10.038], [5.689, 4.925, 10.372], [1.486, 12.04, 10.37], [7.008, 2.663, 10.365], [2.808, 9.776, 10.369], [0.328, 0.191, 10.384], [4.239, 7.33, 10.416], [-0.008, 5.571, 10.702], [3.924, 12.706, 10.684], [1.396, 3.234, 10.752], [5.338, 10.38, 10.775], [2.8, 0.91, 10.801], [6.715, 8.051, 10.831], [5.238, 2.397, 12.176], [1.044, 9.52, 12.182], [3.879, 4.702, 12.187], [7.832, 11.885, 12.241], [2.53, 7.055, 12.344], [6.394, 14.163, 12.258], [7.043, 4.225, 12.684], [2.855, 11.306, 12.593], [0.179, 1.786, 12.481], [4.233, 8.941, 12.592], [5.643, 6.558, 12.704], [1.518, 13.664, 12.717], [2.735, 2.355, 12.973], [6.784, 9.572, 12.911], [4.225, 0.116, 12.84], [0.016, 7.205, 12.881], [1.459, 4.857, 12.922], [5.331, 12.114, 13.034], [4.519, 7.86, 14.966], [8.683, 7.921, 15.279], [4.352, 10.648, 14.942], [8.83, 10.703, 14.767], [4.753, 13.637, 15.148], [8.166, 13.639, 14.823], [4.281, 16.408, 14.974], [8.328, 16.575, 14.986], [4.34, 19.297, 14.871], [8.218, 19.359, 15.108], [6.546, 6.502, 14.985], [2.466, 6.354, 14.671], [6.619, 9.207, 15.104], [2.419, 8.783, 13.964], [6.585, 11.824, 14.976], [2.496, 12.47, 14.951], [6.299, 15.752, 13.905], [2.089, 15.096, 14.77], [6.292, 17.925, 15.209], [2.289, 17.988, 14.847], [6.604, 7.862, 17.08], [2.574, 7.899, 16.964], [6.571, 10.709, 17.062], [2.494, 10.774, 16.964], [6.539, 13.542, 17.052], [2.425, 13.636, 17.006], [6.4, 16.361, 16.977], [2.325, 16.453, 16.962], [6.319, 19.329, 17.078], [2.285, 19.31, 16.964], [4.592, 6.463, 16.974], [8.692, 6.449, 17.134], [4.566, 9.312, 17.009], [8.63, 9.379, 17.064], [4.521, 12.144, 16.995], [8.582, 12.161, 16.882], [4.412, 15.011, 17.13], [8.514, 14.994, 16.95], [4.315, 17.847, 16.977], [8.392, 17.866, 17.043], [4.58, 7.885, 19.041], [8.647, 7.885, 19.041], [4.519, 10.737, 19.041], [8.586, 10.737, 19.041], [4.458, 13.589, 19.041], [8.525, 13.589, 19.041], [4.397, 16.441, 19.041], [8.464, 16.441, 19.041], [4.336, 19.293, 19.041], [8.403, 19.293, 19.041], [6.644, 6.459, 19.041], [2.577, 6.459, 19.041], [6.583, 9.311, 19.041], [2.516, 9.311, 19.041], [6.522, 12.163, 19.041], [2.455, 12.163, 19.041], [6.461, 15.015, 19.041], [2.394, 15.015, 19.041], [6.4, 17.867, 19.041], [2.333, 17.867, 19.041], [6.614, 7.885, 21.061], [2.546, 7.885, 21.061], [6.553, 10.737, 21.061], [2.486, 10.737, 21.061], [6.492, 13.589, 21.061], [2.425, 13.589, 21.061], [6.431, 16.441, 21.061], [2.364, 16.441, 21.061], [6.37, 19.293, 21.061], [2.303, 19.293, 21.061], [4.61, 6.459, 21.061], [8.678, 6.459, 21.061], [4.55, 9.311, 21.061], [8.617, 9.311, 21.061], [4.489, 12.163, 21.061], [8.556, 12.163, 21.061], [4.428, 15.015, 21.061], [8.495, 15.015, 21.061], [4.367, 17.867, 21.061], [8.434, 17.867, 21.061]]}, "structure_relaxed_by_DFT": {"cell_angstrom": [[8.134, 0.0, 0.0], [-0.305, 14.26, 0.0], [0.0, 0.0, 26.561]], "elements": ["Si", "Si", "Nb", "Nb", "Si", "Si", "Si", "Si", "Si", "Si", "Nb", "Nb", "Si", "Si", "Nb", "Nb", "Si", "Si", "Si", "Si", "Nb", "Nb", "Si", "Si", "Si", "Si", "Si", "Si", "Nb", "Nb", "Si", "Si", "Nb", "Nb", "Si", "Si", "Si", "Si", "Nb", "Nb", "Si", "Si", "Si", "Si", "Si", "Si", "Nb", "Nb", "Si", "Si", "Nb", "Nb", "Si", "Si", "Si", "Si", "Nb", "Nb", "Si", "Si", "Nb", "Nb", "Si", "Si", "Si", "Si", "Si", "Si", "Nb", "Nb", "Si", "Si", "Al", "Al", "Al", "Al", "Al", "Al", "Al", "Al", "Al", "Al", "Ni", "Ni", "Ni", "Ni", "Ni", "Ni", "Ni", "Ni", "Ni", "Ni", "Al", "Al", "Al", "Al", "Al", "Al", "Al", "Al", "Al", "Al", "Ni", "Ni", "Ni", "Ni", "Ni", "Ni", "Ni", "Ni", "Ni", "Ni", "Al", "Al", "Al", "Al", "Al", "Al", "Al", "Al", "Al", "Al", "Ni", "Ni", "Ni", "Ni", "Ni", "Ni", "Ni", "Ni", "Ni", "Ni", "Al", "Al", "Al", "Al", "Al", "Al", "Al", "Al", "Al", "Al", "Ni", "Ni", "Ni", "Ni", "Ni", "Ni", "Ni", "Ni", "Ni", "Ni"], "positions_angstrom": [[1.046, 4.636, 5.5], [4.961, 11.766, 5.5], [7.816, 7.033, 5.618], [3.596, 14.163, 5.618], [2.636, 2.264, 5.646], [6.551, 9.394, 5.646], [4.183, 4.312, 5.845], [-0.036, 11.442, 5.845], [5.725, 1.698, 5.892], [1.506, 8.829, 5.892], [2.772, 6.521, 5.936], [6.687, 13.651, 5.936], [6.77, 4.823, 6.196], [2.55, 11.953, 6.196], [0.046, 2.428, 6.349], [3.961, 9.558, 6.349], [1.386, 0.116, 6.238], [5.301, 7.246, 6.238], [3.864, 1.526, 7.702], [7.779, 8.656, 7.702], [2.472, 3.879, 7.78], [6.386, 11.01, 7.78], [1.094, 6.215, 7.817], [5.008, 13.345, 7.817], [7.091, 0.904, 8.132], [2.872, 8.034, 8.132], [4.212, 5.809, 8.062], [-0.007, 12.939, 8.062], [5.675, 3.388, 8.029], [1.456, 10.518, 8.029], [1.406, 1.596, 8.445], [5.321, 8.727, 8.445], [6.728, 6.388, 8.499], [2.508, 13.518, 8.499], [0.0, 4.05, 8.552], [3.915, 11.18, 8.552], [2.449, 5.497, 9.957], [6.382, 12.624, 9.965], [5.295, 0.737, 10.003], [1.064, 7.864, 10.003], [3.926, 3.118, 10.02], [7.842, 10.249, 10.036], [5.703, 4.913, 10.383], [1.486, 12.04, 10.387], [7.018, 2.665, 10.394], [2.801, 9.776, 10.377], [0.328, 0.204, 10.403], [4.232, 7.324, 10.447], [-0.001, 5.573, 10.689], [3.915, 12.706, 10.663], [1.397, 3.239, 10.755], [5.323, 10.385, 10.788], [2.802, 0.915, 10.745], [6.708, 8.036, 10.805], [5.258, 2.426, 12.199], [1.046, 9.515, 12.195], [3.874, 4.715, 12.168], [7.818, 11.887, 12.259], [2.514, 7.104, 12.362], [6.412, 14.19, 12.288], [7.073, 4.266, 12.698], [2.869, 11.328, 12.599], [0.321, 1.704, 12.555], [4.237, 8.947, 12.617], [5.632, 6.571, 12.742], [1.48, 13.743, 12.669], [2.808, 2.377, 12.906], [6.786, 9.561, 12.904], [4.229, 0.121, 12.787], [0.018, 7.191, 12.845], [1.475, 4.816, 12.958], [5.313, 12.102, 13.028], [4.524, 7.859, 14.943], [8.641, 7.917, 15.25], [4.289, 10.668, 14.931], [8.783, 10.674, 14.761], [4.564, 13.573, 15.136], [7.961, 13.776, 14.719], [4.263, 16.377, 14.977], [8.276, 16.667, 15.008], [4.297, 19.306, 14.867], [8.198, 19.382, 15.104], [6.527, 6.482, 14.984], [2.448, 6.368, 14.66], [6.603, 9.25, 15.104], [2.426, 8.857, 14.018], [6.535, 11.828, 14.969], [2.119, 12.669, 14.751], [6.333, 15.77, 13.921], [1.997, 15.21, 14.675], [6.232, 17.951, 15.195], [2.293, 17.959, 14.831], [6.556, 7.873, 17.038], [2.535, 7.922, 16.908], [6.527, 10.731, 17.038], [2.431, 10.81, 16.922], [6.462, 13.559, 16.99], [2.366, 13.635, 16.924], [6.344, 16.368, 16.938], [2.27, 16.458, 16.915], [6.271, 19.341, 17.047], [2.246, 19.322, 16.918], [4.546, 6.484, 16.95], [8.654, 6.465, 17.118], [4.519, 9.349, 16.971], [8.578, 9.408, 17.04], [4.485, 12.126, 17.023], [8.52, 12.198, 16.811], [4.347, 15.001, 17.117], [8.454, 14.991, 16.888], [4.261, 17.853, 16.966], [8.349, 17.892, 17.062], [4.524, 7.9, 19.002], [8.591, 7.9, 19.002], [4.463, 10.752, 19.002], [8.53, 10.752, 19.002], [4.402, 13.604, 19.002], [8.469, 13.604, 19.002], [4.341, 16.456, 19.002], [8.408, 16.456, 19.002], [4.28, 19.308, 19.002], [8.347, 19.308, 19.002], [6.588, 6.474, 19.002], [2.521, 6.474, 19.002], [6.527, 9.326, 19.002], [2.46, 9.326, 19.002], [6.466, 12.178, 19.002], [2.399, 12.178, 19.002], [6.405, 15.03, 19.002], [2.338, 15.03, 19.002], [6.344, 17.882, 19.002], [2.277, 17.882, 19.002], [6.558, 7.9, 21.023], [2.49, 7.9, 21.023], [6.497, 10.752, 21.023], [2.43, 10.752, 21.023], [6.436, 13.604, 21.023], [2.369, 13.604, 21.023], [6.375, 16.456, 21.023], [2.308, 16.456, 21.023], [6.314, 19.308, 21.023], [2.247, 19.308, 21.023], [4.554, 6.474, 21.023], [8.621, 6.474, 21.023], [4.493, 9.326, 21.023], [8.56, 9.326, 21.023], [4.432, 12.178, 21.023], [8.5, 12.178, 21.023], [4.372, 15.03, 21.023], [8.439, 15.03, 21.023], [4.311, 17.882, 21.023], [8.378, 17.882, 21.023]]}, "run_times": ["search of a film's placings with PET-MAD (152 atoms): 167 s on 16 vCPUs (AMD EPYC).", "r²SCAN+rVV10 relaxation of a slab, 5 runs (72 to 152 atoms): 51 to 688 s each on 16 vCPUs (AMD EPYC, Intel Xeon)."]}